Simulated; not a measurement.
{"formula": "Li5AlO4", "space_group": "Pbca", "property": "point defect", "of": {"defect": "Li on Al's site"}, "method": {"name": "HSE06 supercell at one k-point, with the atoms held where r²SCAN left them after a search in PBEsol, and corrected for its size", "program": "VASP 6.6.1, with our DFT code for the band gap and the permittivities, and pydefect 0.10.1 for the correction", "known_error": "This sort of defect wasn't checked systematically, but donors' levels deeper than 0.1 eV were 0.3 eV from measured ones on average, and anion vacancies' 0.5 eV; it binds localised holes less deeply than our study in r²SCAN, by up to 2 eV in the widest gaps."}, "notes": ["Charges from +4 to −2 were calculated, in a supercell of 80 atoms whose images lie 8.9 Å apart. There, at one mean-value k-point, away from Γ, VASP relaxed 27 defect structures with PBEsol, and then, with r²SCAN, the best at each charge that the defect held. A relaxation stops, often at its first step in the second functional, once it is predicted to gain under 4 meV more in the first or 8 meV in the second, and that gain is counted. One that runs out of steps may have up to 50 meV left. The size correction (after Kumagai and Oba) uses a static permittivity of 6.5 to 7.0 by axis.", "Each charge's spin was chosen at a k-point that splits degenerate levels, and in PBEsol unless another came close there, so a higher one may be the true one. Only the nearest neighbours are listed, so longer bonds may be left out.", "The remaining notes are on the crystal's structure and ground state.", "The gap in r²SCAN is typically 20 to 30% too narrow, by our tests."], "caution": "Some of these results are doubtful; see the notes after them.", "values": {"host_band_gap_eV": 6.63, "stable_charges": null, "transition_levels": [{"charges": "+1/0", "above_valence_band_eV": null, "below_conduction_band_eV": null}, {"charges": "0/-1", "above_valence_band_eV": null, "below_conduction_band_eV": null}, {"charges": "-1/-2", "above_valence_band_eV": 2.56, "below_conduction_band_eV": 4.07}]}, "structure": {"cell": {"a": 8.909, "b": 9.066, "c": 9.032}, "sites": [["Li", "8c", 0.0992, 0.1445, 0.1269], ["Li", "8c", 0.1026, 0.6589, 0.8816], ["Li", "8c", 0.1315, 0.621, 0.1466], ["Li", "8c", 0.1384, 0.1018, 0.3856], ["Li", "8c", 0.1669, 0.6196, 0.6058], ["Al", "8c", 0.1162, 0.123, 0.8559], ["O", "8c", 0.0005, 0.2425, 0.9632], ["O", "8c", 0.0061, 0.5104, 0.7474], ["O", "8c", 0.2321, 0.243, 0.7519], ["O", "8c", 0.2387, 0.038, 0.9855]], "relaxed_in": "r²SCAN", "starting_structure": "a calculated one from the Materials Project"}, "ground_state": {"method": "r²SCAN", "program": "our DFT code", "energy_above_hull_meV_per_atom": 0, "magnetic_order": "none"}, "notes_on_the_results": {"notes": ["VASP then ran HSE06 on four of the defect's structures and on the perfect cell, with the atoms held. Those are the states that were stable in r²SCAN or might become so, and the hybrid hasn't tested any other charge. The valence-band top is the perfect cell's highest level, moved by r²SCAN's step from its k-point to the true top, and the gap of 6.6 eV is HSE06's by our DFT code.", "The study in r²SCAN has these doubts. At a charge of +1, but for the move of the valence-band top to HSE06's, holes are bound hardly more deeply than in the perfect crystal, if at all, and may lie on the host. So that charge isn't counted. At a charge of 0 the second hole comes out 2.28 eV less deep than the first, but from plain r²SCAN, which tends to spread such carriers. So that charge may well lie lower, and its energy and levels aren't settled. By this method a hole also traps itself in the perfect crystal, by 0.85 eV, so no more than the rest of its depth binds it to the defect. Whether a charge more positive than 0 is stable isn't known, since that turns on an energy that this method can't give. The hybrid ran only on its structures, so a level beside a charge of +1 and 0 isn't settled here either.", "As the Fermi level rises through the gap, the defect's charge seems to go from +1 to 0, then −1, then −2. (+1/0) isn't settled, and came out 1.54 eV above the valence-band top and 5.08 eV below the conduction-band bottom. (0/−1) isn't settled, and came out 1.55 eV above the valence-band top and 5.08 eV below the conduction-band bottom. (−1/−2) lies 2.56 eV above the valence-band top and 4.07 eV below the conduction-band bottom.", "Counting from the valence-band top, the study from r²SCAN's energies, in the same gap, has (+1/0) at 1.12 eV; (0/−1) unsettled at 1.14 eV; (−1/−2) at 3.42 eV. That study's energy at a charge of −1 isn't plain r²SCAN's, whose self-interaction tends to spread a carrier. The trapped hole's energy is taken from its orbital, as calculated in the same structure without that carrier. Not all of that study's levels are settled.", "At a charge of −2, it has 4 O at 1.90 to 1.97 Å and 1 Li at 2.31 Å, where Al had 4 O at 1.77 Å and 1 Li at 2.46 Å. At a charge of −1, with one unpaired electron and 88% of the atoms' spin on two O, it has 4 O at 1.85 to 2.05 Å, where Al had 4 O at 1.77 Å, and lies 0.3 Å off the site. At a charge of 0, with two unpaired electrons and 85% of the atoms' spin on three O, it has 4 O at 1.79 to 2.00 Å, where Al had 4 O at 1.77 Å, and lies 0.3 Å off the site. At a charge of +1, with one unpaired electron and 73% of the atoms' spin on two O, it has 4 O at 1.78 to 1.92 Å and 1 Li at 2.12 Å, where Al had 4 O at 1.77 Å, and lies 0.4 Å off the site, and one O atom has moved 1.4 Å off its site, and two O have formed a bond of 1.42 Å.", "At a charge of +1, HSE06 leaves a force of 1.9 eV/Å, net of any in the perfect cell, on an atom, so that state might gain up to some tenths of an eV by relaxing. With self-interaction taken out, the study in r²SCAN traps a hole 3.42 eV from the valence-band top, at a charge of −1. Methods can differ by half an eV or more on such a carrier, even on one structure.", "HSE06 often makes so wide a gap too narrow, by a few tenths of an eV or, in the widest, by over 2 eV, so levels may lie further from one edge or both than is given, and one just inside the true gap may be missed."]}, "run_times": {"this_property": ["Our DFT code, r²SCAN single point (80 atoms, 3×3×3 k-mesh): 9 s on 16 vCPUs (AMD EPYC).", "Our DFT code, HSE06 single point (80 atoms, 8 k-points): 1.8 min on 32 vCPUs (AMD EPYC).", "Our DFT code, r²SCAN single point with band energies (80 atoms, 36 k-points, bands at 4 k-points): 13 s on 16 vCPUs (AMD EPYC).", "Our DFT code, r²SCAN DFPT Γ-point phonons, permittivity and Born charges with their ground state (80 atoms, 3×3×3 k-mesh, further k-points of its own for the field's response): 3.8 min on 16 vCPUs (AMD EPYC).", "pydefect, finite-size charge corrections, 40 runs: 2 to 6 s each on 4 vCPUs, summing to 1.8 min.", "Its runs, timed or not, include those on the perfect crystal, and the semilocal search for the defect's structures."]}}